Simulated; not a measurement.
{"formula": "BaMoO4", "space_group": "P2_1/m", "property": "point defect", "of": {"defect": "Ta on Mo's site"}, "method": {"name": "r²SCAN supercell at one k-point, searched from several starting structures in PBEsol, corrected for its size, and set against HSE06's band edges", "program": "VASP 6.6.1, with our DFT code for the band edges and the permittivity, and pydefect 0.10.1 for the correction", "known_error": "Twenty-four acceptors' levels were 0.26 eV from measured ones on average, and mostly too deep; formation energies were 0.5 eV off for Schottky and Frenkel pairs, nearly all in halides, and a like calculation of neutral oxygen vacancies was 0.8 eV off."}, "notes": ["Charges from +3 to −1 were calculated, in a supercell of 48 atoms whose images lie 9.5 Å apart. There, at one mean-value k-point, away from Γ, VASP relaxed 19 defect structures with PBEsol, and then, with r²SCAN, the best at each charge that the defect held. A relaxation stops, often at its first step in the second functional, once it is predicted to gain under 4 meV more in the first or 8 meV in the second, and that gain is counted. One that runs out of steps may have up to 50 meV left. The size correction (after Kumagai and Oba) uses a static permittivity of 7.8 to 12.2 by axis.", "The remaining notes are on the crystal's structure and ground state.", "In a wide-gap oxide of Ti, V, Nb, Ta, Mo or W, the gap in r²SCAN is typically 0 to 15% below the measured edge of absorption, by our tests."], "caution": "Some of these results are doubtful; see the notes after them.", "structure": {"cell": {"a": 4.746, "b": 5.871, "c": 7.492, "beta": 98.77}, "sites": [["Ba", "2e", 0.1579, 0.25, 0.3157], ["Mo", "2e", 0.4341, 0.25, 0.789], ["O", "2e", 0.3615, 0.25, 0.012], ["O", "2e", 0.8044, 0.25, 0.7893], ["O", "4f", 0.3055, 0.0088, 0.6559]], "relaxed_in": "r²SCAN", "starting_structure": "a calculated one from the Alexandria database"}, "values": {"stable_charges": null, "transition_levels": null, "formation_energy_with_fermi_level_at_valence_band_top_eV": null, "formation_energy_with_fermi_level_in_mid_gap_eV": null}, "ground_state": {"method": "r²SCAN", "program": "our DFT code", "energy_above_hull_meV_per_atom": 55, "magnetic_order": "none"}, "notes_on_the_results": {"notes": ["The band edges are HSE06's, by our DFT code, 5.6 eV apart. Aligned by the mean electrostatic potential, HSE06's valence-band top lies 0.72 eV below r²SCAN's, and its conduction-band bottom 0.38 eV above r²SCAN's, whose gap is 4.50 eV with the supercell's settings. Unless it is said below, a deep level stays put while those edges move, so its depth changes by that edge's shift.", "The defect's levels aren't settled, since at a charge of +3 and +2 the whole cell rearranged. Started from the same rearrangement, the perfect supercell gains nothing that matters in PBEsol, so the rearrangement is the defect's own, and reaches too far for this cell.", "The study goes on without counting those runs of the defect, so none of the numbers below is settled. As the Fermi level rises through the gap, the defect's charge goes from +3 to +2, then +1, then −1. (+3/+2) lies 0.07 eV above the valence-band top and 5.53 eV below the conduction-band bottom. (+2/+1) lies 0.79 eV above the valence-band top and 4.81 eV below the conduction-band bottom. (+1/−1) lies 1.84 eV above the valence-band top and 3.76 eV below the conduction-band bottom. It takes more than one electron at once (negative U), and there the charge 0 lies 0.29 eV higher. A missing state could only deepen the acceptor level.", "At a charge of −1, it has 4 O at 1.86 Å, where Mo had 4 O at 1.76 to 1.79 Å. At a charge of +1, it has 5 O at 1.81 to 2.01 Å, where Mo had 4 O at 1.76 to 1.79 Å, and lies 0.6 Å off the site, and one O atom has moved 1.5 Å off its site, and two O have formed a bond of 1.51 Å. At a charge of +2, with one unpaired electron and 83% of the atoms' spin on two O, it has 5 O at 1.79 to 2.13 Å, where Mo had 4 O at 1.76 to 1.79 Å, and lies 0.7 Å off the site, and one O atom has moved 1.6 Å off its site, and two O have formed a bond of 1.37 Å. At a charge of +3, it has 6 O at 1.77 to 2.09 Å, where Mo had 4 O at 1.76 to 1.79 Å, and lies 1.0 Å off the site, and 4 O atoms have moved 0.7 to 0.9 Å off their sites, and two O have formed a bond of 1.48 Å.", "Formation energy, not settled: 1.62 eV with the Fermi level in mid-gap (−0.11 eV at the valence-band top and −1.18 eV at the conduction-band bottom), under the conditions of growth that favour the defect most, with chemical potentials, counted from the elements at 0 K, of −8.61 eV for Ta and −6.11 eV for Mo, in equilibrium with O₂ gas at 1000 K and 1 bar, solid BaTa₂O₆ (structure by analogy) and solid Ba₅Ta₄O₁₅ from the Materials Project. Where the energy is below zero, the defect would form until it had moved the Fermi level.", "At a charge of 0 the defect can capture an electron from the conduction-band bottom, which frees 4.05 eV. Its luminescence isn't settled, since its levels aren't, so these numbers are only for information. The atoms then move, by 3.6 amu^½ Å in mass-weighted distance, and give 0.83 eV to phonons, so the emission peaks at 3.23 eV. Of that relaxation, 0.42 eV is the correction for the cell's size, mostly for the ions' polarisation beyond it. The motion and its forces are only those within the cell. By the forces that set off that motion, the phonons' mean energy is 54 meV, and so the Huang–Rhys factor is 15. That makes the band 0.50 eV wide at half its height in the cold, and 0.56 eV at 300 K. The two states' parabolas cross 3.2 eV up, which is the classical barrier to capture without light. Any error in HSE06's gap passes into these energies. This capture is at the level (0/−1), 1.55 eV above the valence-band top and 4.05 eV below the conduction-band bottom. That isn't among the levels above, since the state at a charge of 0 misses being stable by 0.29 eV where it comes nearest. In that state, with one unpaired electron and 75% of the atoms' spin on two O, it has 4 O at 1.84 to 1.90 Å, where Mo had 4 O at 1.76 to 1.79 Å.", "At a charge of +3, +2 and −1 at least one starting structure didn't settle, or rearranged the whole cell, and is left out. Where Ta has a partly filled d or f shell, its levels are less sure, since r²SCAN misplaces such a shell. At a charge of +3 a state with two unpaired electrons lay lowest in PBEsol, but had some of its charge in a band. So the one that was kept, with no unpaired electrons, may be an excited state, and that charge more stable than it seems. That near the valence-band top, and at so high a charge, (+3/+2) may not lie in the gap at all, given the error of the correction for the cell's size.", "These further numbers aren't settled. States at a charge of +3 and +2 aren't counted, since the whole cell rearranged. If they are counted, then by r²SCAN's own states, at +3, +2, +1, 0 and −1, (+3/+2) lies 0.74 eV above the valence-band top, and (+2/+1) lies 1.60 eV above the valence-band top.", "Each charge's spin was chosen at a k-point that splits degenerate levels, and in PBEsol unless another came close there, so a higher one may be the true one. This Ta has no valence electron left to give once the defect's charge is −1, so at +1 and +3 the further holes are on the host's atoms. Only the nearest neighbours are listed, so longer bonds may be left out.", "The remaining notes are on the crystal's structure and ground state.", "The crystal lies 55 meV per atom above another structure of this formula, a measured one (COD 2300459) in space group I4_1/a."]}, "run_times": {"this_property": ["Our DFT code, r²SCAN single point (12 atoms, 40 k-points): 5 s on 4 vCPUs (AMD EPYC).", "Our DFT code, HSE06 single point with band energies (12 atoms, 30 k-points, bands at 9 k-points): 47 s on 16 vCPUs (AMD EPYC).", "Our DFT code, r²SCAN single point with band energies (12 atoms, 90 k-points, bands at 4 k-points): 6 s on 4 vCPUs (AMD EPYC).", "Our DFT code, r²SCAN DFPT Γ-point phonons, permittivity and Born charges with their ground state (12 atoms, 40 k-points, further k-points of its own for the field's response): 26 s on 16 vCPUs (Intel Xeon).", "pydefect, finite-size charge corrections, 25 runs: 2 to 3 s each on 4 vCPUs, summing to 55 s.", "Its runs, timed or not, include those on the perfect crystal, and any on an element, but not those behind its hull of competing phases."]}}